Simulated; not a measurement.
{"formula": "Sc4SiTe3", "space_group": "P2/c", "property": "electric field gradients and quadrupole couplings", "method": {"name": "r²SCAN", "program": "dft", "known_error": "In our tests on 74 crystals, 83 quadrupole couplings of various elements lay typically 10% from the measured ones, and within 25% four times in five, though small ones can be far off."}, "notes": ["The gradients are for atoms at rest. Vzz is the tensor's principal value of largest size. A coupling is the size of eQVzz/h, for the isotope's tabulated quadrupole moment Q (Stone, IAEA, INDC(NDS)-0833, 2021). A site's number counts its element's sites in the structure's order.", "Spin–orbit coupling is left out, which can move the gradients at and beside Te. In our tests it moved some heavy elements' by next to nothing, and Bi's in Bi₂Se₃ by over half."], "caution": "Some of these results are doubtful; see the notes after them.", "structure": {"cell": {"a": 7.151, "b": 8.225, "c": 7.041, "beta": 109.16}, "sites": [["Sc", "4g", 0.2177, 0.1111, 0.0017], ["Sc", "4g", 0.2286, 0.3428, 0.4744], ["Si", "2e", 0, 0.1166, 0.25], ["Te", "2e", 0, 0.619, 0.25], ["Te", "2f", 0.5, 0.3802, 0.25], ["Te", "2f", 0.5, 0.8774, 0.25]], "relaxed_in": "r²SCAN", "starting_structure": "a calculated one from the Alexandria database"}, "values": {"sites": {"Sc1": {"Vzz_1e21_V_per_m2": 1.58, "asymmetry": 0.57, "Vzz_axis": "towards a neighbouring Te", "isotope": "45Sc", "quadrupole_coupling_size_MHz": 8.39, "highest_NQR_line_MHz": 1.74}, "Sc2": {"Vzz_1e21_V_per_m2": -1.43, "asymmetry": 0.07, "Vzz_axis": "towards a neighbouring Si", "isotope": "45Sc", "quadrupole_coupling_size_MHz": 7.62, "highest_NQR_line_MHz": 1.63}, "Si": {"Vzz_1e21_V_per_m2": 0.45, "asymmetry": 0.22}, "Te1": {"Vzz_1e21_V_per_m2": -2.69, "asymmetry": 0.65}, "Te2": {"Vzz_1e21_V_per_m2": -6.27, "asymmetry": 0.05}, "Te3": {"Vzz_1e21_V_per_m2": 5.7, "asymmetry": 0.73}}}, "ground_state": {"method": "r²SCAN", "program": "dft", "energy_above_hull_meV_per_atom": 5, "magnetic_order": "none"}, "notes_on_the_results": {"notes": ["At Si, Te1, Te2 and Te3, a coarser mesh of k-points may change the gradient by up to a quarter, or by 0.04 × 10²¹ V/m² where it is small."]}, "run_times": {"this_property": ["r²SCAN single point with electric field gradients, 2 runs (16 atoms): 17 s (216 k-points) and 24 s (480 k-points) on 16 vCPUs (AMD EPYC)."]}}